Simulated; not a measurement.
{"formula": "Nb14WFe", "space_group": "P4/mmm", "property": "relaxed structure and formation energy", "method": {"name": "r²SCAN", "program": "dft", "known_error": "On magnetic metals in our tests, it missed measured formation enthalpies by 0.08 eV per atom and volumes by 2% on average. Its competing phases and elements may have used any of our builds. Put on one zero, their energies agreed within 0.13 meV per atom in nine of ten, but about one magnetic run in fifty ended in another state."}, "notes": ["A learned potential took the relaxation's first steps, and DFT finished it. No distortion of lower symmetry was looked for, except any that an order of spins or orbitals brings, so the crystal may be unstable against one.", "The values with spin–orbit coupling rest on a further run, with no atom moved and the spins started along c. All the others leave it out.", "The hull is built from a list of measured and predicted phases of these elements, in the same method. Most of those were relaxed by a learned potential and then loosely by DFT, which in a few left the potential's cell as it was.", "In our tests the cohesive energies of 22 transition metals missed by 0.4 eV per atom on average, and a compound carries its elements' errors in proportion.", "The states at the Fermi level are averaged over about 0.1 eV.", "A label such as Nb1 counts that element's sites, in the structure's order.", "The formation energy is relative to bcc Nb, bcc W and ferromagnetic bcc Fe.", "Our list of phases has no other structure of this formula, so none was compared.", "r²SCAN puts the magnetic metals Cr, Fe and Co too low in energy beside many of their compounds, so one that has been made can seem unstable, most of all where that element is among its competing phases. In our tests, the formation energies of CoSb, Co₂P, Zr₂Co, HfCo₂, FeGe, FeSi and Cr₃Si lay about 0.1 to 0.2 eV per atom above measured ones, but those of Pt's alloys with Cr or Fe (CrPt₃, FePt, FePt₃ and Fe₃Pt) lay about as far below.", "r²SCAN can give a metal moments that are too large, or that the real one lacks, and can choose the wrong order."], "values": {"formation_energy_eV_per_atom": 0.016, "energy_above_hull_meV_per_atom": 27, "cohesive_energy_eV_per_atom": 6.4, "band_gap_eV": 0.0, "states_at_fermi_level_per_eV_per_atom": 1.1, "unenhanced_sommerfeld_coefficient_mJ_per_K2_per_mol_of_atoms": 2.58, "density_g_per_cm3": 9.16, "volume_Å3_per_atom": 17.45, "magnetic_order": "ferromagnetic", "kind_of_order_is_decided_in_this_method": true, "net_moment_μB_per_formula_unit": 0.9, "formation_energy_with_spin_orbit_eV_per_atom": 0.017, "band_gap_with_spin_orbit_eV": 0.0, "states_at_fermi_level_with_spin_orbit_per_eV_per_atom": 1.1, "dimensions_of_bonding": 3, "is_polar": false, "nearest_neighbours_Å": {"Nb–Fe": 2.81, "Nb–Nb": 2.81, "Nb–W": 2.81}, "neighbours": {"Nb1": "12 Nb (8 at 2.85 and 4 at 3.26 Å) and 2 W at 3.28 Å", "Nb2": "12 Nb (8 at 2.85 and 4 at 3.26 Å) and 2 Fe at 3.28 Å", "Nb3": "10 Nb (8 at 2.81 and 2 at 3.28 Å), 2 W at 3.26 Å and 2 Fe at 3.26 Å", "Nb4": "14 Nb (8 at 2.85, 4 at 3.26 and 2 at 3.28 Å)", "Nb5": "1 Fe at 2.81 Å, 12 Nb (6 at 2.81 to 2.85 and 6 at 3.21 to 3.34 Å) and 1 W at 2.81 Å", "W": "14 Nb (8 at 2.81, 4 at 3.26 and 2 at 3.28 Å)", "Fe": "14 Nb (8 at 2.81, 4 at 3.26 and 2 at 3.28 Å)"}, "lowest_mixture_of_other_formulas": [{"formula": "Nb", "share_of_atoms": 0.759}, {"formula": "NbW", "space_group": "Fd-3m", "share_of_atoms": 0.125, "formation_energy_eV_per_atom": -0.058, "structure_is_from": "OQMD"}, {"formula": "Nb6Fe7", "space_group": "R-3m", "share_of_atoms": 0.116, "formation_energy_eV_per_atom": -0.033, "structure_is_from": "the Materials Project"}], "energy_above_that_mixture_meV_per_atom": 27}, "structure": {"cell": {"a": 6.528, "c": 6.551}, "sites": [["Nb", "1a", 0, 0, 0], ["Nb", "1c", 0.5, 0.5, 0], ["Nb", "2e", 0, 0.5, 0.5], ["Nb", "2f", 0, 0.5, 0], ["Nb", "8r", 0.2505, 0.2505, 0.2551], ["W", "1b", 0, 0, 0.5], ["Fe", "1d", 0.5, 0.5, 0.5]], "relaxed_in": "r²SCAN", "before_relaxation": {"source": "a calculated one from the Alexandria database", "space_group": "P4/mmm", "cell": {"a": 6.554, "c": 6.58}, "sites": [["Nb", "1a", 0, 0, 0], ["Nb", "1c", 0.5, 0.5, 0], ["Nb", "2e", 0, 0.5, 0.5], ["Nb", "2f", 0, 0.5, 0], ["Nb", "8r", 0.2516, 0.2516, 0.2555], ["W", "1b", 0, 0, 0.5], ["Fe", "1d", 0.5, 0.5, 0.5]]}}, "run_times": {"relaxation_and_ground_state": ["The learned potential PET-OMat, first guess at the structure, which DFT may not use (16 atoms): 8 s on 4 vCPUs (AMD EPYC).", "r²SCAN single point, 6 runs (16 atoms): from 14 s (128 k-points, light settings) to 30 s (96 k-points, spin-polarised, light settings) on 4 vCPUs, summing to 2.4 min.", "r²SCAN single point, 14 runs (spin-polarised): from 9 s (16 atoms, 150 k-points, light settings) to 5.2 min (64 atoms, 192 k-points) on 16 vCPUs (AMD EPYC), summing to 12 min.", "r²SCAN relaxation, 3 runs (spin-polarised): from 23 s (16 atoms, 128 k-points, 5 steps) to 2.4 min (64 atoms, 32 k-points, 4 steps) on 16 vCPUs (AMD EPYC), summing to 3.5 min.", "r²SCAN single point with band energies (16 atoms, 768 k-points, bands at 98 k-points, spin-polarised): 48 s on 16 vCPUs (AMD EPYC).", "r²SCAN single point with density of states (16 atoms, 5×5×5 k-mesh, 10×10×10 k-mesh for the density of states, spin-polarised): 28 s on 16 vCPUs (AMD EPYC).", "r²SCAN+SOC single point with density of states (16 atoms, 5×5×5 k-mesh, 10×10×10 k-mesh for the density of states): 88 s on 16 vCPUs (AMD EPYC).", "Together these used 4.9 vCPU-hours."]}}